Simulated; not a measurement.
{"formula": "BaGa2B2O7", "space_group": "Cmcm", "property": "lattice thermal conductivity", "of": {"temperature_K": 600}, "method": {"name": "the phonons' Boltzmann equation with three-phonon, four-phonon and isotope scattering, and wave-like tunnelling between branches, on forces from r²SCAN", "program": "The DFT code, phono3py 4.13 and FourPhonon 1.3, with our own scripts for the force constants", "known_error": "In our test of r²SCAN near 300 K on 7 crystals with such strongly damped phonons, it was typically a factor of 1.4 from the measured value, and mostly too low."}, "notes": ["The conductivity is a mean over directions, for the perfect lattice as it is at 0 K, whether or not that survives to this temperature.", "The force constants were fitted to the forces in 58 randomly displaced supercells, with Born charges found by perturbation theory with r²SCAN.", "The strongest bonds set the cubic forces' share, which says little of a loosely held atom.", "The carriers' medians are weighted by the heat that each mode carries, and that of the free path needn't be the product of the other two. These medians follow whichever modes still carry the heat, so more scattering can raise them.", "Branches are counted from the lowest at each wavevector.", "The phonons' mesh has 210 wavevectors, and a listed mode's share of the heat is that of all its equivalent wavevectors together. The modes nearest Γ also stand for the longer waves that the mesh misses, so their shares, and those of the lowest frequencies, depend on the mesh. The four-phonon rates are sampled at random, so the lifetime and share of a mode that is scattered mostly that way can be far off.", "Tunnelling between branches is in the conductivity, and is left out of the shares of the heat and of the medians.", "The grains' walls are taken to scatter every phonon. The values by axis within one grain have the bulk crystal's tunnelling.", "An element's sites are numbered in the order in which the structure lists them.", "Wavevectors q are in the reciprocal axes of the conventional cell.", "The remaining notes are on the crystal's structure and ground state.", "The gap in r²SCAN is typically 20 to 30% too narrow, by our tests."], "caution": "Some of these results are doubtful; see the notes after them.", "values": {"conductivity_W_per_m_K": 2.1, "conductivity_by_axis_W_per_m_K": {"a": 1.8, "b": 2.1, "c": 2.4}, "isotopically_pure_conductivity_W_per_m_K": 2.1, "conductivity_in_100_nm_grains_W_per_m_K": 1.8, "conductivity_by_axis_within_one_100_nm_grain_W_per_m_K": {"a": 1.6, "b": 1.8, "c": 2.0}, "frequency_below_which_heat_is_carried_in_100_nm_grains_cm-1": {"50%": 58, "90%": 279}, "percent_of_heat_by_the_lowest_three_branches_in_100_nm_grains": 58, "lattice_thermal_diffusivity_mm2_per_s": 0.73, "isochoric_heat_capacity_MJ_per_m3_K": 2.87, "heat_carriers": {"median_free_path_nm": 13, "median_speed_km_per_s": 2.7, "median_lifetime_ps": 4.4, "percent_of_heat_capacity_that_carries_half_the_heat": 0.71}, "frequency_below_which_heat_is_carried_cm-1": {"50%": 53, "90%": 253}, "percent_of_heat_by_frequency_cm-1": {"0 to 100": 75, "100 to 200": 11, "200 to 300": 6, "300 to 400": 2, "400 to 500": 0, "500 to 600": 1, "over 600": 5}, "percent_of_heat_by_branch": {"1": 24, "2": 27, "3": 14, "4": 4, "5": 1, "6": 1, "7 to 72": 29}, "modes_that_carry_the_most_heat": [{"branch": 2, "at": "q = (0, 1/5, 0)", "equivalent_wavevectors": 2, "frequency_cm-1": 29, "speed_km_per_s": 3.6, "lifetime_ps": 22, "percent_of_heat": 3.7}, {"branch": 1, "at": "q = (0, 1/5, 1/7)", "equivalent_wavevectors": 4, "frequency_cm-1": 33, "speed_km_per_s": 3.3, "lifetime_ps": 14, "percent_of_heat": 3.6}, {"branch": 3, "at": "q = (0, 0, 1/7)", "equivalent_wavevectors": 2, "frequency_cm-1": 41, "speed_km_per_s": 4.5, "lifetime_ps": 12, "percent_of_heat": 3.4}, {"branch": 2, "at": "q = (1/3, 1/5, 1/7)", "equivalent_wavevectors": 8, "frequency_cm-1": 43, "speed_km_per_s": 3.2, "lifetime_ps": 6.9, "percent_of_heat": 3.4}, {"branch": 2, "at": "q = (0, 1/5, 1/7)", "equivalent_wavevectors": 4, "frequency_cm-1": 37, "speed_km_per_s": 3.2, "lifetime_ps": 14, "percent_of_heat": 3.4}, {"branch": 2, "at": "q = (1/3, 1/5, 0)", "equivalent_wavevectors": 4, "frequency_cm-1": 36, "speed_km_per_s": 2.8, "lifetime_ps": 16, "percent_of_heat": 3.3}, {"branch": 3, "at": "q = (0, 1/5, 1/7)", "equivalent_wavevectors": 4, "frequency_cm-1": 56, "speed_km_per_s": 4.7, "lifetime_ps": 5.7, "percent_of_heat": 3.1}, {"branch": 1, "at": "q = (1/3, 1/5, 1/7)", "equivalent_wavevectors": 8, "frequency_cm-1": 39, "speed_km_per_s": 2.4, "lifetime_ps": 9.7, "percent_of_heat": 2.7}], "heat_capacity_weighted_anharmonic_linewidth_percent_of_frequency": 5.9, "that_linewidth_without_four_phonon_scattering_percent": 3.3, "cubic_forces_at_classical_thermal_displacements_percent_of_harmonic": 21, "four_phonon_percent_of_heat_carrying_phonons_scattering": 22, "tunnelling_percent_of_conductivity": 22}, "structure": {"cell": {"a": 11.707, "b": 8.73, "c": 5.81}, "sites": [["Ba", "4c", 0, 0.195, 0.25], ["Ga", "8g", 0.2085, 0.9191, 0.25], ["B", "8g", 0.1114, 0.6067, 0.25], ["O", "4c", 0, 0.6662, 0.25], ["O", "8e", 0.1336, 0, 0], ["O", "8g", 0.1336, 0.4531, 0.25], ["O", "8g", 0.1989, 0.7082, 0.25]], "relaxed_in": "r²SCAN", "starting_structure": "a measured one from the Crystallography Open Database"}, "ground_state": {"method": "r²SCAN", "program": "dft", "energy_above_hull_meV_per_atom": 0, "magnetic_order": "none"}, "notes_on_the_results": {"notes": ["The conductivity would be 36% higher without four-phonon scattering, and unchanged in the relaxation-time approximation.", "Our own correction for the longest sound waves, which phono3py's mesh samples poorly, gives 12% of the conductivity.", "Tunnelling isn't calculated again for the mean values without four-phonon scattering, with one isotope of each element and in grains, but is held at 0.46 W/(m K).", "By the fitted force constants, the lowest optical mode at Γ is 58 cm⁻¹, moving the atoms mostly along c, with 67% of its kinetic energy on Ga and 33% on O (16% on O4 and 12% on O2); and the lowest mode of the waves that double the cell, at q = (1/2, 1/2, 0), is 38 cm⁻¹, moving the atoms mostly along c, with 42% of its kinetic energy on Ba, 37% on Ga and 18% on O. Under 40 cm⁻¹ the fit can be off by tens of cm⁻¹, and can hide a weak instability.", "At 600 K its phonons are strongly damped. Heat then also shifts their frequencies, which is left out, and can change the value by a third or more.", "A separate calculation of its harmonic spectrum, by frozen waves, found no imaginary mode at its own wavevectors."]}, "run_times": {"this_property": ["Drawing of randomly displaced supercells: 3 s on 4 vCPUs (AMD EPYC).", "r²SCAN single point, 56 runs: from 11 s (96 atoms, 2 k-points) to 3.2 min (120 atoms, 4 k-points) on 4 vCPUs, summing to 37 min.", "r²SCAN single point, 4 runs: from 7 s (120 atoms, 2 k-points) to 58 s (120 atoms, 2×2×2 k-mesh) on 16 vCPUs, summing to 1.7 min.", "r²SCAN single point, 2 runs (120 atoms, 2×2×2 k-mesh): 3 s each on one H100 GPU.", "r²SCAN DFPT permittivity and Born charges with their ground state (24 atoms, 36 k-points, further k-points of its own for the field's response): 26 s on 4 vCPUs (AMD EPYC 9R45).", "phono3py and FourPhonon, phonon Boltzmann transport with three-phonon scattering and randomly sampled four-phonon processes, after a fit of force constants to given forces (24 atoms, 210 three-phonon q-points): 4.5 min on 16 vCPUs (Intel Xeon).", "Together these used 4.2 vCPU-hours and 6 s of an H100."]}}